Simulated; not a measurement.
{"formula": "BaCe2ZnS5", "space_group": "I4/mcm", "property": "surface energy and band edges", "of": {"face": "(1 1 2)", "terminations": ["half a plane of Zn2S2, with S at 0.31 Å beneath it as cut", "half a plane of Zn2S2, with S at 0.31 Å beneath it as cut"]}, "method": {"name": "r²SCAN on a slab", "program": "dft", "known_error": "Magnets with a gap are untested, and on ten faces of other crystals ionisation energies were on average 0.8 eV too low in r²SCAN and 0.4 eV off in HSE06, and up to 1.7 and 1.1 too low."}, "notes": ["The slab was started in the crystal's magnetic order, and no other was tried at the face.", "Its f electrons can settle in other orbitals than the crystal's, which isn't checked directly. In our tests that moved a metal's surface energy by about 0.1 J/m², and made an oxide's far too high.", "The band edges are the crystal's own, and leave out the face's states in the gap, which either side may hold.", "The moments are sizes, for each element's outermost atoms, however deep those lie. Each is within a sphere whose radius is about 0.4 of its atom's shortest bond, so a change in that bond at the face changes the value by that alone.", "The cut leaves half of one plane on each side, and a face that ends in a whole plane can have very different values.", "The cut breaks 10.1 Ce–S (2.80 to 3.13 Å), 6.1 Ba–S (3.40 to 3.41 Å) and 2.0 Zn–S (2.29 Å) bonds per nm², for the two new faces together.", "The slab's two sides end in the same planes, but their atoms may lie differently, so its energy and stress are their means, and any pair of numbers has one for each.", "The slab's atoms weren't shaken in DFT, so any distortion that orders the orbitals at the face may have been missed. In our tests with a U on six faces whose ions have a choice of orbitals, shaking lowered two surface energies, by 12 and 23%.", "The slab is bare and stoichiometric. A learned potential (PET-OMat) chose its cut and starting positions, from which r²SCAN relaxed it, with its middle held. A reconstruction may have been missed.", "The remaining notes are on the crystal's structure and ground state.", "r²SCAN leaves the 4f electron of trivalent Ce at the Fermi level, which can make an insulator a metal. A partly filled 4f shell has several states in r²SCAN, and a calculation can end in one that is up to 0.1 eV per atom above the lowest.", "Beside the open 4f shell of trivalent Ce, Eu or Yb, the gap in r²SCAN usually opens at the 4f levels, and was 4 to 8 times too narrow in our tests on five oxides.", "r²SCAN can choose the wrong magnetic order, or give one to a crystal that really has none."], "caution": "Some of these results are doubtful; see the notes after them.", "structure": {"cell": {"a": 7.925, "c": 13.652}, "sites": [["Ba", "4a", 0, 0, 0.25], ["Ce", "8h", 0.1625, 0.6625, 0], ["Zn", "4b", 0, 0.5, 0.25], ["S", "4c", 0, 0, 0], ["S", "16l", 0.15, 0.65, 0.3643]], "relaxed_in": "r²SCAN", "starting_structure": "a measured one from the Crystallography Open Database", "slab": {"atoms": 90, "thickness_A": 21.7, "surface_cell": {"a": 8.83, "b": 11.21, "gamma": 90.2}}}, "values": {"mean_surface_energy_J_per_m2": 0.61, "ionisation_energy_eV": [4.53, 4.49], "electron_affinity_eV": [3.97, 3.93], "filled_surface_states_above_valence_top_eV": 0.18, "mean_tensile_surface_stress_averaged_over_directions_N_per_m": 0.5, "outer_atoms_move_out_from_slab_middle_A": [{"Zn": -0.49, "S": -0.2}, {"Zn": -0.49, "S": -0.18}], "moment_within_spheres_of_topmost_atoms_μB": [{"Ce": 0.98}, {"Ce": 0.98}], "their_moment_within_spheres_in_the_crystal_μB": [{"Ce": 0.98}, {"Ce": 0.98}]}, "ground_state": {"method": "r²SCAN", "program": "dft", "energy_above_hull_meV_per_atom": 3, "magnetic_order": "ferromagnetic", "kind_of_order_is_decided_in_this_method": false}, "notes_on_the_results": {"notes": ["Those differ slightly, which adds to the error of any difference between the runs, and can by itself fail a check.", "A calculation of the band edges in HSE06 failed.", "Another cut of this face, which the learned potential puts about as low or lower, wasn't calculated to the end or failed a check.", "The remaining notes are on the crystal's structure and ground state.", "The magnetic order is undecided, since the lowest states are too close to rank with confidence.", "The gap depends on the order: in r²SCAN and on the same k-points, another state, with opposed spins and no net moment, has a gap that is 0.16 eV wider.", "A distortion to a lower symmetry strains the crystal by up to 0.3% and shifts atoms by up to 0.05 Å, which is averaged out in the structure that is given."]}, "run_times": {"this_property": ["The learned potential PET-OMat, first guess at the structure, which DFT may not use (18 atoms): 12 s on 4 vCPUs (AMD EPYC).", "The learned potential PET-OMat, screening and relaxations of candidate slabs, 3 runs (at most 96 atoms): from 53 s (1 face) to 2.9 min (12 faces) on 16 vCPUs, summing to 5.4 min.", "r²SCAN relaxation in a fixed cell, with its SCF unconverged (72 atoms, 6 k-points, spin-polarised, cell with vacuum): 25 min on 16 vCPUs (AMD EPYC).", "r²SCAN relaxation in a fixed cell, unfinished (72 atoms, 6 k-points, spin-polarised, cell with vacuum): 5.0 h on 32 vCPUs (Intel Xeon).", "r²SCAN single point, 15 runs (spin-polarised): from 26 s (36 atoms, 40 k-points) to 18 min (90 atoms, 12 k-points, cell with vacuum) on 16 vCPUs (AMD EPYC), summing to 1.7 h.", "r²SCAN single point, 2 runs (90 atoms, 35 k-points, spin-polarised, cell with vacuum): 11 to 20 min each on 32 vCPUs (AMD EPYC).", "r²SCAN single point, 2 runs (18 atoms, spin-polarised): 1.7 min (80 k-points) and 9.3 min (490 k-points) on 16 vCPUs.", "r²SCAN relaxation in a fixed cell, 6 runs (spin-polarised, cell with vacuum): from 6.5 min (54 atoms, 6 k-points, 7 steps) to 15 min (108 atoms, 6 k-points, 7 steps) on 16 vCPUs (AMD EPYC), summing to 56 min.", "r²SCAN relaxation in a fixed cell (90 atoms, 20 k-points, spin-polarised, cell with vacuum, 5 steps): 15 min on 32 vCPUs (Intel Xeon).", "r²SCAN single point with band energies, 2 runs (bands at 17 k-points, spin-polarised, cell with vacuum): 11 min (108 atoms, 8 k-points) and 21 min (90 atoms, 12 k-points) on 16 vCPUs (AMD EPYC).", "r²SCAN single point with band energies (90 atoms, 35 k-points, bands at 17 k-points, spin-polarised, cell with vacuum): 13 min on 32 vCPUs (AMD EPYC).", "HSE06 single point (18 atoms, 16 k-points, spin-polarised): 18 min on 16 vCPUs (AMD EPYC).", "r²SCAN single point with band energies, 2 runs (18 atoms, bands at 1 k-point, spin-polarised): 85 s (16 k-points) and 2.7 min (48 k-points) on 4 vCPUs (AMD EPYC).", "HSE06 single point, with its SCF unconverged, 6 runs (spin-polarised, cell with vacuum): from 15 min (54 atoms, 6 k-points) to 1.8 h (72 atoms, 4 k-points) on 32 vCPUs, summing to 4.4 h.", "Together these used 398 vCPU-hours.", "These runs were for 5 cuts of its faces together."]}}